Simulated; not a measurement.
{"material": "amorphous Zn₇₀In₃₀ oxide", "family": "amorphous oxide semiconductors", "design": {"base": "Zn", "second": "In", "second_percent": 30, "third": null, "third_percent": 0, "fourth": null, "fourth_percent": 0}, "nominal_atomic_percent": {"In": 13.95, "O": 53.49, "Zn": 32.56}, "method": "One cell of this glass, which learned potentials quenched from the melt and DFT then relaxed. One cell's values scatter about the glass's. Springs kept the hot anions from pairing. So fast a quench leaves more disorder than a real glass has, and the composition may really crystallise or unmix. VASP then calculated the cells in r²SCAN+rVV10 at one k-point, without spin. A cell counts as relaxed if no force is over 0.15 eV/Å. A learned potential proposes how the ions follow a strain or a field, and directions in which it slides are pinned. That can leave one cell's modulus a fifth too high. The moduli are Voigt's averages, an upper bound. Neighbours are counted within 1.32 times the cation's usual distance to its three nearest anions, and their means are over the cations. The mean bond length averages each kind of bond's median. The formation energy is from the elements' crystals and molecules, whose runs had their own cutoff and k-meshes, with no correction. The electrons' responses are plain r²SCAN's. ε∞ is from our DFT code, by perturbation theory on a 3×3×3 mesh, with the cells as VASP had relaxed them. The ions' part of κ is VASP's, with Born charges from a finite field at one k-point. The spectrum is VASP's, of independent electrons on a 3×3×3 mesh, with the empty bands raised by HSE06's shift. Tauc's line is fitted where α is 30,000 to 200,000 per cm, and no gap is given where it ends well below the cells' lowest transitions. The index is at 633 nm, from our DFT code's ε∞, with that spectrum's dispersion.", "check_against_measurements": {"summary": "Against measurements on dense films and bulk glasses of oxides and oxynitrides, this method's mean error, and its root-mean-square error in a change, were: density 1% low and 5% (45 cases); Young's modulus 18% low and 21% (29 cases); index 1% high and 3% (34 cases); dielectric constant κ 3% low and 37% (76 cases); Tauc gap 13% low and 23% (31 cases, and 1 with no value). Over amorphous materials of all sorts, they were 1% high and 2% for 50 bond lengths, and 1% high and 13% for 53 coordination numbers. No formation energy or thermal conductivity was compared. Those cases had ε∞ from VASP's finite field at one k-point, so the index and κ with our DFT code's ε∞ haven't been compared with measurements.", "properties": {"density": {"bar": "met", "least_change_taken_as_resolved": "12%"}, "Young's modulus": {"bar": "missed, with an error in a change of 21% (23% among films), against a bar of 11% and 64% for predicting no change", "least_change_taken_as_resolved": "26%"}, "refractive index": {"bar": "missed, with an error in a change of 4.1% among films, against a bar of 3.5% and 19% for predicting no change", "least_change_taken_as_resolved": "7%"}, "dielectric constant κ": {"bar": "missed, with an error in a change of 37% (45% among films), against a bar of 15% and 90% for predicting no change", "least_change_taken_as_resolved": "57%"}, "mean bond length": {"bar": "missed, with an error in a change of 2.7% among films, against a bar of 2% and 22% for predicting no change", "least_change_taken_as_resolved": "4%"}, "mean coordination number": {"bar": "missed, with an error in a change of 13% (15% among films), against a bar of 10% and 69% for predicting no change", "least_change_taken_as_resolved": "17%"}}}, "atoms_in_the_cell": {"In": 14, "O": 54, "Zn": 33}, "density_g_per_cm3": 6.055, "youngs_modulus_gpa": 101.949, "mean_coordination": 4.553, "mean_bond_length_angstrom": 2.043, "formation_energy_ev_per_atom": -1.611, "static_dielectric_constant": 13.101, "refractive_index": 2.245, "bulk_modulus_gpa": 113.26, "shear_modulus_gpa": 37.76, "electronic_dielectric_constant": 4.526, "hse06_gap_between_levels_at_gamma_ev": 1.91, "failures": [], "structure_from_the_learned_potential": {"cubic_cell_side_angstrom": 10.862, "positions_angstrom": {"In": [[7.163, 10.723, 9.355], [5.794, 2.767, 2.548], [1.387, 6.916, 8.913], [0.921, 4.322, 6.484], [1.384, 9.402, 6.949], [10.081, 9.947, 9.931], [7.747, 10.86, 1.657], [6.886, 3.186, 7.459], [6.688, 8.352, 4.003], [9.097, 5.228, 7.927], [1.906, 3.907, 3.261], [9.768, 1.297, 7.074], [3.478, 0.534, 3.326], [10.473, 6.862, 4.895]], "O": [[6.342, 9.996, 0.415], [4.857, 1.787, 4.46], [8.45, 6.983, 4.268], [5.897, 7.283, 2.398], [8.13, 7.261, 7.859], [6.411, 1.638, 8.807], [9.454, 3.875, 3.947], [3.835, 3.904, 2.399], [2.174, 5.278, 7.872], [3.655, 0.268, 9.54], [3.888, 8.808, 0.502], [3.761, 2.534, 7.318], [10.612, 5.543, 9.578], [0.098, 8.597, 8.52], [5.508, 4.76, 7.965], [2.349, 8.208, 5.412], [6.48, 4.677, 3.262], [10.209, 3.279, 7.374], [8.424, 9.415, 2.958], [10.603, 6.144, 6.818], [2.335, 9.825, 2.427], [1.106, 7.515, 0.164], [0.842, 10.775, 10.859], [7.627, 1.767, 6.117], [1.063, 0.57, 7.635], [8.978, 10.498, 8.137], [7.959, 3.969, 9.153], [1.554, 1.833, 2.723], [1.925, 2.912, 5.234], [0.931, 4.828, 1.646], [9.946, 0.909, 4.986], [4.864, 9.666, 3.761], [4.522, 10.524, 6.687], [8.907, 8.439, 10.749], [0.21, 7.786, 3.074], [2.113, 10.858, 5.037], [10.014, 2.934, 0.758], [9.026, 6.004, 1.51], [10.451, 8.946, 5.696], [2.752, 8.42, 8.231], [1.744, 2.575, 10.554], [7.312, 9.761, 5.547], [4.39, 1.346, 1.56], [6.809, 3.581, 0.794], [4.254, 5.096, 5.156], [7.595, 4.851, 6.313], [4.352, 3.581, 10.048], [6.433, 6.397, 10.672], [6.152, 9.004, 8.729], [1.185, 5.415, 4.629], [5.566, 7.575, 5.722], [3.127, 6.756, 2.966], [7.398, 1.459, 3.015], [8.648, 0.65, 10.734]], "Zn": [[3.931, 8.449, 2.506], [1.471, 6.677, 1.936], [4.141, 9.014, 5.517], [6.746, 8.482, 6.963], [9.088, 10.039, 4.738], [4.738, 5.595, 3.139], [5.639, 8.006, 0.547], [0.84, 1.393, 4.485], [7.98, 5.065, 4.439], [9.438, 8.516, 7.324], [7.494, 7.59, 9.638], [8.316, 2.76, 10.71], [4.477, 10.679, 0.413], [0.576, 1.6, 1.062], [0.494, 4.073, 10.597], [7.109, 5.504, 1.523], [8.543, 2.253, 4.378], [6.086, 4.556, 9.988], [3.979, 3.226, 5.471], [2.945, 0.955, 6.589], [2.855, 6.417, 4.981], [10.037, 6.833, 0.043], [1.813, 0.99, 9.406], [6.067, 0.532, 5.592], [1.957, 9.233, 0.573], [3.676, 4.325, 8.372], [1.395, 9.127, 3.924], [4.547, 1.902, 9.046], [5.751, 5.743, 6.324], [9.876, 4.318, 2.152], [3.393, 2.968, 0.717], [4.257, 9.547, 8.48], [9.176, 7.698, 2.437]]}}, "structure_relaxed_by_dft": {"cubic_cell_side_angstrom": 10.828, "positions_angstrom": {"In": [[7.133, 10.686, 9.33], [5.78, 2.751, 2.542], [1.38, 6.892, 8.871], [0.909, 4.307, 6.451], [1.38, 9.381, 6.915], [10.038, 9.891, 9.902], [7.729, 0.021, 1.652], [6.83, 3.175, 7.444], [6.672, 8.339, 3.981], [9.068, 5.201, 7.89], [1.912, 3.897, 3.257], [9.724, 1.285, 7.069], [3.457, 0.54, 3.316], [10.442, 6.841, 4.85]], "O": [[6.321, 9.97, 0.425], [4.849, 1.779, 4.441], [8.42, 6.975, 4.242], [5.897, 7.239, 2.395], [8.093, 7.226, 7.81], [6.388, 1.645, 8.821], [9.484, 3.881, 3.98], [3.835, 3.899, 2.398], [2.168, 5.284, 7.808], [3.627, 0.263, 9.521], [3.869, 8.766, 0.496], [3.8, 2.538, 7.304], [10.585, 5.507, 9.517], [0.097, 8.566, 8.485], [5.491, 4.771, 7.945], [2.327, 8.183, 5.383], [6.476, 4.635, 3.269], [10.182, 3.263, 7.36], [8.396, 9.398, 2.936], [10.563, 6.135, 6.781], [2.308, 9.812, 2.415], [1.112, 7.47, 0.141], [0.822, 10.73, 0.003], [7.602, 1.758, 6.126], [1.045, 0.57, 7.609], [8.936, 10.443, 8.103], [7.935, 3.957, 9.124], [1.558, 1.829, 2.728], [1.938, 2.895, 5.238], [0.934, 4.791, 1.628], [9.912, 0.916, 4.984], [4.849, 9.647, 3.73], [4.509, 10.5, 6.681], [8.878, 8.381, 10.744], [0.199, 7.756, 3.023], [2.119, 10.82, 5.04], [9.975, 2.904, 0.768], [9.0, 5.959, 1.501], [10.43, 8.919, 5.653], [2.745, 8.379, 8.183], [1.73, 2.561, 10.509], [7.295, 9.734, 5.527], [4.375, 1.351, 1.558], [6.784, 3.55, 0.796], [4.252, 5.086, 5.133], [7.575, 4.817, 6.292], [4.316, 3.606, 10.025], [6.408, 6.377, 10.643], [6.133, 8.962, 8.719], [1.182, 5.397, 4.602], [5.54, 7.566, 5.685], [3.118, 6.732, 2.957], [7.398, 1.47, 3.024], [8.635, 0.637, 10.69]], "Zn": [[3.889, 8.429, 2.501], [1.477, 6.637, 1.914], [4.116, 9.002, 5.497], [6.714, 8.474, 6.944], [9.067, 10.018, 4.706], [4.745, 5.593, 3.127], [5.626, 7.982, 0.553], [0.836, 1.389, 4.492], [7.969, 5.06, 4.424], [9.41, 8.475, 7.28], [7.477, 7.546, 9.596], [8.29, 2.742, 10.659], [4.454, 10.645, 0.425], [0.573, 1.576, 1.072], [0.477, 4.047, 10.558], [7.089, 5.48, 1.524], [8.521, 2.275, 4.394], [6.065, 4.542, 9.962], [3.999, 3.224, 5.459], [2.936, 0.985, 6.579], [2.855, 6.4, 4.988], [10.015, 6.769, 0.037], [1.787, 0.978, 9.377], [6.051, 0.531, 5.584], [1.937, 9.196, 0.569], [3.653, 4.33, 8.339], [1.355, 9.102, 3.902], [4.519, 1.904, 9.065], [5.752, 5.745, 6.302], [9.844, 4.285, 2.156], [3.362, 2.97, 0.72], [4.241, 9.504, 8.474], [9.134, 7.69, 2.375]]}}, "run_times": ["r²SCAN response to a field in our DFT code, 4 runs (99 to 101 atoms): 27 to 44 s each on one H100."]}